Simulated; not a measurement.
{"formula": "BiAsO4", "space_group": "P2_1/c", "property": "refractive index and optical absorption", "method": {"name": "r²SCAN with spin–orbit coupling, by independent particles, with the shift that would give HSE06's gap without the coupling, and without excitons, local fields or phonons", "program": "dft", "known_error": "In our tests it missed 15 measured gaps of compounds of Tl, Pb or Bi by 0.4 eV on average, mostly too low, and eight refractive indices were 4% too high."}, "notes": ["Each transition is smeared by 0.1 eV, which limits how well an onset is placed.", "The remaining notes are on the crystal's structure and ground state.", "With spin–orbit coupling a gap in r²SCAN is usually too narrow, so it needn't be nearer the real one than the gap without."], "values": {"refractive_index_at_long_wavelengths": 2.13, "electronic_permittivity": 4.53, "refractive_index_at_589_nm": 2.2, "refractive_index_at_589_nm_by_polarisation": {"along b": 2.17, "perpendicular to the ab plane": 2.19, "along a": 2.23}, "birefringence_at_long_wavelengths": 0.056, "birefringence_at_589_nm": 0.059, "abbe_number": 23, "onset_of_direct_absorption_at_1_per_μm_eV": 4.44, "onset_above_band_gap_eV": 0.11, "onset_of_direct_absorption_at_10_per_μm_eV": 4.6, "direct_absorption_at_589_nm_per_μm": 0, "efficiency_of_an_ideal_solar_cell_0.5_μm_thick_by_direct_absorption_percent": 0.0}, "measured": ["Measured: refractive index 2.2 (rooseveltite, at 589 nm)."], "structure": {"cell": {"a": 6.744, "b": 7.206, "c": 8.301, "beta": 126.66}, "sites": [["Bi", "4e", 0.1971, 0.1323, 0.2824], ["As", "4e", 0.3137, 0.6636, 0.202], ["O", "4e", 0.1347, 0.6433, 0.6124], ["O", "4e", 0.1629, 0.5035, 0.2372], ["O", "4e", 0.3599, 0.6018, 0.0267], ["O", "4e", 0.3878, 0.2076, 0.1084]], "relaxed_in": "r²SCAN", "starting_structure": "a measured one from the Crystallography Open Database"}, "ground_state": {"method": "r²SCAN", "program": "dft", "energy_above_hull_meV_per_atom": 0, "magnetic_order": "none"}, "notes_on_the_results": {"notes": ["Every transition is moved up by 0.85 eV, which without the coupling would make the least direct gap 4.94 eV, as in HSE06. The coupling narrows r²SCAN's least direct gap by 0.50 eV, to 3.59 eV, which the shift makes 4.44 eV. It narrows r²SCAN's band gap by 0.48 eV, and the same change turns the 4.82 eV in HSE06 into 4.33 eV.", "Up to 11 eV, the mean ε₂, smoothed, has peaks of 5.9 at 5.4 eV and 4.8 at 8.0 eV.", "Without the coupling, by the same functional and shift, absorption would reach 1 per μm at 4.94 eV, which is 0.12 eV above its band gap of 4.82 eV; the index at 589 nm would be 2.13; the Abbe number would be 29.4; a film's efficiency would be 0.0%.", "The remaining notes are on the crystal's structure and ground state.", "Without spin–orbit coupling, a wide gap in r²SCAN of an oxide of Bi is typically within about 10% of the measured edge of absorption."]}, "run_times": {"this_property": ["r²SCAN single point (24 atoms, 36 k-points): 14 s on 4 vCPUs (AMD EPYC).", "HSE06 single point with band energies (24 atoms, 20 k-points, bands at 5 k-points): 23 s on 16 vCPUs (AMD EPYC).", "r²SCAN+SOC single point with band energies (24 atoms, 36 k-points, with a search for the band edges over many further k-points): 23 s on 16 vCPUs (AMD EPYC).", "r²SCAN+SOC single point with independent-particle optics (24 atoms, 90 k-points, 720-point k-mesh for the optics, 142 empty bands): 23 min on 32 vCPUs (AMD EPYC).", "r²SCAN single point with independent-particle optics (24 atoms, 90 k-points, 720-point k-mesh for the optics, 71 empty bands): 2.5 min on 16 vCPUs (AMD EPYC).", "r²SCAN single point with independent-particle optics (24 atoms, 48 k-points, 71 empty bands): 9.7 min on 4 vCPUs (AMD EPYC).", "Together these used 14 vCPU-hours."]}}